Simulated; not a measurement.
{"formula": "TiTa2V2B6", "space_group": "Cmmm", "property": "plasma frequency and Fermi velocity", "method": {"name": "r²SCAN", "program": "The DFT code and BoltzTraP2 26.3.1", "known_error": "In our tests on 28 metals, its plasma frequencies missed the measured ones by 13% in the median and were mostly too high, most of all in the magnets Fe and FeSn, at 1.7 and 2.6 times the measured."}, "notes": ["BoltzTraP2 interpolated the bands from 2397 irreducible k-points. The sums over the Fermi surface are at 300 K, without spin–orbit coupling. The plasma frequency is Drude's, unscreened. All electrons are taken to have one mean free path λ, which isn't calculated. Correlations that make electrons heavier are left out."], "values": {"plasma_frequency_eV": 3.84, "rms_fermi_velocity_1e5_m_per_s": 4.81, "resistivity_times_mean_free_path_1e-16_ohm_m2": 17.0, "lowest_plasma_frequency_eV": 3.63, "highest_plasma_frequency_eV": 4.01, "resistivity_times_mean_free_path_along_best_axis_1e-16_ohm_m2": 14.9, "resistivity_times_mean_free_path_along_worst_axis_1e-16_ohm_m2": 18.8}, "structure": {"cell": {"a": 3.048, "b": 22, "c": 3.187}, "sites": [["Ti", "2a", 0, 0, 0], ["Ta", "4i", 0, 0.3816, 0], ["V", "4j", 0, 0.1973, 0.5], ["B", "4i", 0, 0.2724, 0], ["B", "4j", 0, 0.0828, 0.5], ["B", "4j", 0, 0.4603, 0.5]], "relaxed_in": "r²SCAN", "starting_structure": "a calculated one from the Open Quantum Materials Database"}, "ground_state": {"method": "r²SCAN", "program": "dft", "energy_above_hull_meV_per_atom": 32, "magnetic_order": "none"}, "notes_on_the_results": {"notes": ["The plasma frequency is 4.01 eV along a, 3.86 along b and 3.63 along c, with a root mean square of 3.84. On their own k-mesh, these sums have 0.24 states per eV and atom at the Fermi level.", "The resistivity times λ is 14.9 × 10⁻¹⁶ Ω m² along a, 17.9 along b and 18.8 along c, with a harmonic mean of 17.0."]}, "run_times": {"this_property": ["r²SCAN single point with band energies, 8 runs (11 atoms, 540 k-points): from 7 s (bands at 144 k-points) to 20 s (bands at 1,199 k-points) on 16 vCPUs (AMD EPYC), summing to 97 s.", "BoltzTraP2, band interpolation and Boltzmann transport, 4 runs (11 atoms, 6 bands): from 7 s (144 irreducible k-points) to 30 s (2,397 irreducible k-points) on 4 vCPUs (AMD EPYC), summing to 54 s.", "Together these used 29 vCPU-minutes."]}}